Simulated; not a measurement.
{"formula": "Ba2CaFeO6", "space_group": "Fm-3m", "property": "orbital make-up of the electronic states", "method": {"name": "r²SCAN+U (U = 2.5 eV on Fe), with Löwdin's projections of the states", "program": "our DFT code", "known_error": "In our tests on eleven compounds of Cr to Ni, VASP's U, which acts on other orbitals than our DFT code's, gave the d states 1 to 9 points more of the valence edge, in one made the lowest empty state another band's, and moved the d states' centre up by up to 0.4 eV and the anion's p down by up to 0.6 in the five where those were compared, while another choice of orbitals often changes a share by 10 to 60% of itself."}, "notes": ["Our DFT code projects the states on free atoms' orbitals, made orthogonal by Löwdin's method, and our own script averages over energy, so counts and shares are approximate.", "A shell's centre is the mean energy of the middle 80% of its filled states, over all its element's atoms, and its marks are the means around their 10% and 90% points. Its count includes its share of the bonds, so a formally empty shell has one too.", "What a shell has below the lowest energy that is counted, as in the 2s bands of N, O and F, is left out, so its count can be short.", "Energies are from the Fermi level, and states are counted down to −12 eV, or −17 for Ba 5p. A shell may have gaps between its marks, so its centre is a mean and needn't be a level. Weight in a distant band can pull a mark far out, and the centre too.", "The U lowers the filled states of the shell that it acts on and raises the empty ones, so these figures depend on its size.", "Densities of states are of both spins, and are converged to about 5%, except beside narrow peaks and in dips. Those at the Fermi level are averaged over about 0.1 eV, so beside a steep edge they take in its tail.", "The rest of the states lies in shells that aren't named, such as most elements' outer s, or in no orbital, as between the atoms. Most metals' empty p shells aren't projected on, so their neighbours' counts and shares take in part of that weight.", "The empty d shells of Ba and Ca are projected on for the shares, and not for the counts.", "The d shells of Ba and Ca are wide enough to take in part of the neighbours' states, so their weight at the Fermi level can be too high.", "These states are calculated without spin–orbit coupling, which would split Ba 5p.", "The remaining notes are on the crystal's structure and ground state.", "r²SCAN+U can choose the wrong magnetic order, or give one to a crystal that really has none."], "caution": "The crystal's structure or ground state is in some doubt; see the notes after the results.", "values": {"filled_shells": {"Ba 5p": {"electrons_per_atom": 5.9, "centre_eV": -10.57, "lower_mark_eV": -10.8, "upper_mark_eV": -9.9}, "Fe 3d": {"electrons_per_atom": 5.6, "centre_eV": -5.22, "lower_mark_eV": -6.4, "upper_mark_eV": -2.4}, "O 2p": {"electrons_per_atom": 5.1, "centre_eV": -1.9, "lower_mark_eV": -4.2, "upper_mark_eV": -0.5}}, "states_at_the_fermi_level_per_eV_per_atom": 0.44, "mean_states_per_eV_per_atom_in_ranges_from_the_fermi_level": {"−1.5 to 0 eV": 1.05, "−0.3 to 0 eV": 0.47, "0 to 0.3 eV": 0.33, "0 to 1.5 eV": 0.068}, "shares_at_the_fermi_level_percent": {"O 2p": 95, "Ba 5d": 2, "the rest": 2}, "states_at_the_fermi_level_per_eV_per_atom_of_its_element": {"Ba 5d": 0.053, "Ca 3d": 0.018, "Fe 3d": 0.016, "O 2p": 0.7}}, "structure": {"cell": {"a": 8.237}, "sites": [["Ba", "8c", 0.25, 0.25, 0.25], ["Ca", "4a", 0, 0, 0], ["Fe", "4b", 0.5, 0.5, 0.5], ["O", "24e", 0.2753, 0, 0]], "relaxed_in": "r²SCAN+U (U = 2.5 eV on Fe)", "starting_structure": "a calculated one from the Open Quantum Materials Database"}, "ground_state": {"method": "r²SCAN+U", "program": "our DFT code", "energy_above_hull_meV_per_atom": 76, "magnetic_order": "ferromagnetic"}, "notes_on_the_results": {"notes": ["Within 1.5 eV of the Fermi level the density of states, per eV and atom and averaged over about 0.1 eV, is highest (1.60) at −1.40 eV. It stays above half of that from −1.58 to −0.43 eV, which reaches beyond those 1.5 eV. Unaveraged, it is under 0.002, as in a gap or a very light band, from about +0.33 to +1.48 eV.", "The remaining notes are on the crystal's structure and ground state.", "The Fe ions lie on a symmetry axis and, by a rough count from the net moment, may have their d level partly filled. Uniform strains that split it led to no clearly lower state, but no run started from a Jahn–Teller distortion that alternates from ion to ion. So r²SCAN+U could have missed a gap that needs such a distortion, or an order of the orbitals or charges.", "The electrons with a U may settle in several states, and this is the lowest that a search found in this cell.", "The crystal comes out as a metal with its U, which suits insulators: a U favours moments, and an order of charges or orbitals that would open a gap can be missed."]}, "run_times": {"this_property": ["Our DFT code, r²SCAN+U single point with density of states, 2 runs (10 atoms, 8×8×8 k-mesh, 14×14×14 k-mesh for the density of states, spin-polarised): 19 to 21 s each on 16 vCPUs (AMD EPYC).", "Of these, the runs added for the analysis of the shells (methods run: r²SCAN+U) used 5.1 vCPU-minutes.", "Of these, the runs added for the analysis of the Fermi level (methods run: r²SCAN+U) used 5.6 vCPU-minutes.", "A calculation may also rest on runs that weren't added for it."]}}